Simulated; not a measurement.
{"formula": "CsNdHgTe3", "space_group": "Cmcm", "property": "band gap", "method": {"name": "HSE06, without phonons or spin–orbit coupling, but for the values that name the coupling", "program": "our DFT code", "known_error": "In our tests on six semiconductors with 4f electrons in the core, HSE06's gap was narrower than the measured one, mostly an edge of absorption, by 0.35 eV on average and by up to 0.6."}, "notes": ["Real 4f levels can lie within the gap, and absorb light below it.", "The remaining notes are on the crystal's structure and ground state.", "Nd is calculated as trivalent, with its 4f electrons held in the core, so their moment and levels are left out. Its PAW file is pslibrary's, regenerated with an added f projector that was set by agreement with VASP.", "The ground state's values with spin–orbit coupling are our DFT code's without it, plus the changes that VASP finds in r²SCAN, since our DFT code can't add it with our PAW files that hold 4f electrons in the core."], "caution": "The crystal's structure or ground state is in some doubt; see the notes after the results.", "values": {"band_gap_eV": 1.7, "gap_type": "direct", "valence_top_at": "Γ", "conduction_bottom_at": "Γ", "least_direct_gap_eV": 1.7, "band_gap_with_spin_orbit_eV": 1.47, "least_direct_gap_with_spin_orbit_eV": 1.47}, "structure": {"cell": {"a": 4.564, "b": 16.683, "c": 11.953}, "sites": [["Cs", "4c", 0, 0.2509, 0.25], ["Nd", "4a", 0, 0, 0], ["Hg", "4c", 0, 0.543, 0.25], ["Te", "4c", 0, 0.9338, 0.25], ["Te", "8f", 0, 0.3707, 0.5489]], "relaxed_in": "r²SCAN+rVV10", "starting_structure": "a calculated one, made by putting other elements into a structure from the Materials Project or the Crystallography Open Database and relaxing it with the learned potential PET-OMat"}, "ground_state": {"method": "r²SCAN+rVV10", "program": "our DFT code", "energy_above_hull_meV_per_atom": 0, "band_gap_eV": 1.28, "band_gap_with_spin_orbit_eV": 1.05, "magnetic_order_without_4f_moments": "none"}, "notes_on_the_results": {"notes": ["The gap with spin–orbit coupling is HSE06's, less the 0.23 eV that the coupling takes from the gap in VASP's r²SCAN on this structure. That is only an estimate, and may be too wide, since VASP's band edges weren't searched for. The least direct gap with it is estimated in the same way. The coupling can't be added in our DFT code, since our PAW files with 4f electrons in the core are only scalar-relativistic.", "The remaining notes are on the crystal's structure and ground state.", "The ground state's band edges weren't searched for again with spin–orbit coupling, so its gap with that may be too wide."]}, "run_times": {"this_property": ["Our DFT code, HSE06 single point with band energies (12 atoms, 48 k-points, bands at 1 k-point): 1.7 min on 32 vCPUs (AMD EPYC)."]}}